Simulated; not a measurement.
{"formula": "SrLaAgSe3", "space_group": "Pnma", "property": "orbital make-up of the electronic states", "method": {"name": "r²SCAN+rVV10, with Löwdin's projections of the states", "program": "our DFT code", "known_error": "In our tests on 61 crystals, our DFT code and VASP agreed within 0.05 eV on a centre and 1 point on a share nine times in ten, but another choice of orbitals often changes a share by 10 to 60% of itself, and typically moves a centre by 0.1 eV, or by 0.3 for an early metal's d and 0.7 for a metal's p."}, "notes": ["Our DFT code projects the states on free atoms' orbitals, made orthogonal by Löwdin's method, and our own script averages over energy, so counts and shares are approximate.", "A shell's centre is the mean energy of the middle 80% of its filled states, over all its element's atoms, and its marks are the means around their 10% and 90% points. Its count includes its share of the bonds, so a formally empty shell has one too.", "Energies are from the valence-band top, and states are counted down to −12 eV, or −17 for La 5d and Se 4p. A shell may have gaps between its marks, so its centre is a mean and needn't be a level. Weight in a distant band can pull a mark far out, and the centre too.", "The shares of the highest filled and the lowest empty state are means over any states that are degenerate with them. Those within 0.3 eV can differ, since a flatter band nearby can outweigh that state.", "The rest of the states lies in shells that aren't named, such as most elements' outer s, or in no orbital, as between the atoms. Most metals' empty p shells aren't projected on, so their neighbours' counts and shares take in part of that weight.", "The empty d shell of Sr is projected on for the shares, and not for the counts.", "The d shells of Sr and La are wide enough to take in part of the neighbours' states, so their weight in the filled states can be too high.", "The f shell of La is empty in the free atom, so its count is mixed in from other states, and its weight in the filled states depends much on the projection.", "r²SCAN puts the empty f levels of La too low, so their share of the lowest empty states can be too high.", "These states are calculated without spin–orbit coupling, which would split Se 4p.", "The remaining notes are on the crystal's structure and ground state.", "r²SCAN+rVV10 puts Cu's and Ag's filled d levels too high, so such a compound's gap is typically 0.6 to 1.1 eV too narrow, and can close."], "values": {"filled_shells": {"Ag 4d": {"electrons_per_atom": 9.8, "centre_eV": -3.76, "lower_mark_eV": -4.4, "upper_mark_eV": -1.5}, "La 5d": {"electrons_per_atom": 1.9, "centre_eV": null, "lower_mark_eV": null, "upper_mark_eV": -0.9}, "La 4f": {"electrons_per_atom": 0.2, "centre_eV": -1.09, "lower_mark_eV": -3.3, "upper_mark_eV": -0.3}, "Se 4p": {"electrons_per_atom": 4.9, "centre_eV": -1.92, "lower_mark_eV": -4.0, "upper_mark_eV": -0.5}}, "shares_within_0.3_eV_of_the_valence_band_top_percent": {"Se 4p": 74, "Ag 4d": 14, "La 4f": 4, "La 5d": 3, "Sr 4d": 2, "the rest": 2}, "shares_within_0.3_eV_of_the_conduction_band_bottom_percent": {"La 5d": 59, "Sr 4d": 22, "Se 4p": 7, "La 4f": 4, "Ag 4d": 2, "the rest": 6}, "shares_of_the_highest_filled_state_percent": {"Se 4p": 79, "Ag 4d": 11, "La 4f": 5, "Sr 4d": 1, "La 5d": 1, "the rest": 2}, "shares_of_the_lowest_empty_state_percent": {"La 5d": 59, "Sr 4d": 25, "Se 4p": 7, "Ag 4d": 3, "the rest": 6}}, "structure": {"cell": {"a": 11.133, "b": 4.275, "c": 13.763}, "sites": [["Ag", "4c", 0.2341, 0.25, 0.2263], ["Sr", "4c", 0.2829, 0.25, 0.5032], ["La", "4c", 0.0176, 0.25, 0.7378], ["Se", "4c", 0.0442, 0.25, 0.1124], ["Se", "4c", 0.2614, 0.25, 0.8412], ["Se", "4c", 0.4078, 0.25, 0.0984]], "relaxed_in": "r²SCAN+rVV10", "starting_structure": "a calculated one from the Open Quantum Materials Database"}, "ground_state": {"method": "r²SCAN+rVV10", "program": "our DFT code", "energy_above_hull_meV_per_atom": 16, "magnetic_order": "none"}, "notes_on_the_results": {"notes": ["Part of La 5d lies far down, among the s bands, which pull its lower mark down to −10.4 eV, and can pull its centre too, which comes out at −2.87 eV, so neither is given as a value."]}, "run_times": {"this_property": ["Our DFT code, r²SCAN+rVV10 single point with density of states, 2 runs (24 atoms, 54 k-points, 260-point k-mesh for the density of states): 96 s to 1.7 min each on 16 vCPUs (AMD EPYC).", "Of these, the runs added for the analysis of the shells (methods run: r²SCAN+rVV10) used 28 vCPU-minutes.", "Of these, the runs added for the analysis of the band edges (methods run: r²SCAN+rVV10) used 26 vCPU-minutes.", "A calculation may also rest on runs that weren't added for it."]}}